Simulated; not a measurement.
{"formula": "MgRuPdSn", "space_group": "F-43m", "property": "plasma frequency and Fermi velocity", "method": {"name": "r²SCAN", "program": "The DFT code and BoltzTraP2 26.3.1", "known_error": "In our tests on 28 metals, its plasma frequencies missed the measured ones by 13% in the median and were mostly too high, most of all in the magnets Fe and FeSn, at 1.7 and 2.6 times the measured."}, "notes": ["BoltzTraP2 interpolated the bands from 120 irreducible k-points. The sums over the Fermi surface are at 300 K, without spin–orbit coupling. The plasma frequency is Drude's, unscreened. All electrons are taken to have one mean free path λ, which isn't calculated. Correlations that make electrons heavier are left out."], "values": {"plasma_frequency_eV": 4.74, "rms_fermi_velocity_1e5_m_per_s": 5.89, "resistivity_times_mean_free_path_1e-16_ohm_m2": 14.6}, "structure": {"cell": {"a": 6.34}, "sites": [["Mg", "4a", 0, 0, 0], ["Ru", "4c", 0.25, 0.25, 0.25], ["Pd", "4d", 0.75, 0.75, 0.75], ["Sn", "4b", 0.5, 0.5, 0.5]], "relaxed_in": "r²SCAN", "starting_structure": "a calculated one from the Alexandria database"}, "ground_state": {"method": "r²SCAN", "program": "dft", "energy_above_hull_meV_per_atom": 38, "magnetic_order": "none"}, "notes_on_the_results": {"notes": ["On their own k-mesh, these sums have 0.40 states per eV and atom at the Fermi level."]}, "run_times": {"this_property": ["r²SCAN single point with band energies, 3 runs (4 atoms, 9×9×9 k-mesh): from 8 s (bands at 56 k-points) to 14 s (bands at 320 k-points) on 4 vCPUs (AMD EPYC), summing to 31 s.", "BoltzTraP2, band interpolation and Boltzmann transport, 2 runs (4 atoms, 5 bands): 12 s (120 irreducible k-points) and 13 s (56 irreducible k-points) on 4 vCPUs (AMD EPYC).", "Together these used 3.7 vCPU-minutes."]}}